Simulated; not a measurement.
{"formula": "La2MgZnTe5", "space_group": "Cmc2_1", "property": "point defect", "of": {"defect": "Mg on Zn's site"}, "method": {"name": "DD-RSH-CAM supercell at one k-point, with the atoms held where r²SCAN+rVV10 left them after a search in PBEsol, and corrected for its size", "program": "VASP 6.6.1, with our DFT code for the band gap and the permittivities, and pydefect 0.10.1 for the correction"}, "notes": ["Charges from +2 to −2 were calculated, in a supercell of 54 atoms whose images lie 11.5 Å apart. There, at one mean-value k-point, away from Γ, VASP relaxed 15 defect structures with PBEsol, and then, with r²SCAN+rVV10, the best at each charge that the defect held. A relaxation stops, often at its first step in the second functional, once it is predicted to gain under 4 meV more in the first or 8 meV in the second, and that gain is counted. One that runs out of steps may have up to 50 meV left. The size correction (after Kumagai and Oba) uses a static permittivity of 19 to 20 by axis.", "An electron that might trap itself beside it wasn't sought. Only the nearest neighbours are listed, so longer bonds may be left out.", "The remaining notes are on the crystal's structure and ground state.", "Without spin–orbit coupling, a narrow gap in r²SCAN+rVV10 of a compound of Sb, Te, Hg or Tl can be too wide as well as too narrow.", "With spin–orbit coupling a gap in r²SCAN+rVV10 is usually too narrow, so it needn't be nearer the real one than the gap without."], "caution": "Some of these results are doubtful; see the notes after them.", "values": {"host_band_gap_eV": 1.41, "stable_charges": [0], "transition_levels": []}, "structure": {"cell": {"a": 4.366, "b": 19.011, "c": 12.95}, "sites": [["La", "4a", 0, 0.1132, 0], ["La", "4a", 0, 0.1307, 0.3839], ["Mg", "4a", 0, 0.2025, 0.6738], ["Zn", "4a", 0, 0.4367, 0.2318], ["Te", "4a", 0, 0.0468, 0.6246], ["Te", "4a", 0, 0.2861, 0.0231], ["Te", "4a", 0, 0.3103, 0.3335], ["Te", "4a", 0, 0.3544, 0.688], ["Te", "4a", 0, 0.4977, 0.9078]], "relaxed_in": "r²SCAN+rVV10", "starting_structure": "a calculated one from the Alexandria database"}, "ground_state": {"method": "r²SCAN+rVV10", "program": "our DFT code", "energy_above_hull_meV_per_atom": 21, "magnetic_order": "none"}, "notes_on_the_results": {"notes": ["VASP then ran DD-RSH-CAM on one of the defect's structures and on the perfect cell, with the atoms held. Those are the states that were stable in r²SCAN or might become so, and the hybrid hasn't tested any other charge. The valence-band top is the perfect cell's highest level, moved by r²SCAN's step from its k-point to the true top, and the gap of 1.4 eV is DD-RSH-CAM's by our DFT code. These values leave out spin–orbit coupling, which narrows the ground state's gap by 0.20 eV. DD-RSH-CAM's share of exact exchange falls from 100% at short range to 10% at long range, which is the inverse of the crystal's electronic permittivity, and is half way between at 0.4 Å.", "The defect is neutral at every Fermi level, with no level found in the gap. No positive state was found to be stable in the gap. No negative state was found to be stable in the gap.", "Counting from the valence-band top, the study from r²SCAN+rVV10's energies, in HSE06's gap of 1.4 eV, has no level in the gap.", "At a charge of 0, it has 4 Te at 2.70 to 2.82 Å, where Zn had 4 Te at 2.60 to 2.74 Å.", "Much of the conduction-band bottom lies on La, whose 4f levels r²SCAN+rVV10 misplaces, so the defect's levels are less sure than usual."], "on_the_method": {"known_error": "This sort of defect wasn't checked systematically, but donors' levels deeper than 0.1 eV were 0.4 eV from measured ones on average, and anion vacancies' 0.2 eV."}}, "run_times": {"this_property": ["Our DFT code, r²SCAN DFPT permittivity and Born charges with their ground state (18 atoms, 81 k-points, further k-points of its own for the field's response): 6.6 min on 16 vCPUs (Intel Xeon).", "Our DFT code, RPA@r²SCAN dielectric matrix at one q-point with its ground state (18 atoms, 3 k-points, 2,242 empty bands, 100 eV screening cutoff): 4.3 min on 16 vCPUs (Intel Xeon).", "Our DFT code, DD-RSH-CAM single point (18 atoms, 48 k-points): 11 min on 32 vCPUs (Intel Xeon).", "Our DFT code, DD-RSH-CAM's screened stand-in single point with band energies (18 atoms, 48 k-points, bands at 1 k-point): 13 min on 32 vCPUs (Intel Xeon).", "Our DFT code, r²SCAN single point, 2 runs (18 atoms): 21 s (20 k-points) and 51 s (80 k-points) on 4 vCPUs (AMD EPYC).", "Our DFT code, r²SCAN single point with band energies (18 atoms, 20 k-points, bands at 48 k-points): 22 s on 16 vCPUs (AMD EPYC).", "Our DFT code, r²SCAN single point with band energies, 2 runs (18 atoms): 28 s (60 k-points, bands at 4 k-points) and 34 s (20 k-points, bands at 16 k-points) on 4 vCPUs (AMD EPYC).", "Our DFT code, HSE06 single point with band energies (18 atoms, 48 k-points, bands at 1 k-point): 13 min on 32 vCPUs (AMD EPYC).", "Our DFT code, r²SCAN DFPT Γ-point phonons, permittivity and Born charges with their ground state (18 atoms, 81 k-points, further k-points of its own for the field's response): 5.0 min on 16 vCPUs (AMD EPYC).", "pydefect, finite-size charge corrections, 12 runs: 2 to 3 s each on 4 vCPUs (Intel Xeon), summing to 25 s.", "Its runs, timed or not, include those on the perfect crystal, and the semilocal search for the defect's structures."]}}